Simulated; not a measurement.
{"formula": "Mg23Al30", "space_group": "R-3", "property": "surface energy and work function", "of": {"face": "(1 0 -1 1)", "terminations": ["Mg, with Al at 0.09 Å beneath it as cut", "Al, with Mg at 0.40 Å beneath it as cut"]}, "method": {"name": "r²SCAN on a slab", "program": "dft", "known_error": "In our r²SCAN tests, work functions were 0.2 eV too low on average and up to 0.7 (37 faces of 16 crystals), and five elements' mean surface energies within 21% of measurement; compounds' are untested."}, "notes": ["The surface stress is rough: in our test on one face of a metal, it went from 0.8 to 1.9 N/m with the mesh and the thickness.", "The slab's two sides differ, so its energy and stress are their means, and any pair of numbers is in the order of the terminations.", "The slab is bare and stoichiometric. A learned potential (PET-OMat) chose its cut and starting positions, from which r²SCAN relaxed it, with its middle held. A reconstruction may have been missed, and no other thickness was tried."], "structure": {"cell": {"a": 12.675, "c": 21.542}, "sites": [["Mg", "3a", 0, 0, 0], ["Mg", "6c", 0, 0, 0.1639], ["Mg", "6c", 0, 0, 0.4231], ["Mg", "18f", 0.0294, 0.2609, 0.8183], ["Mg", "18f", 0.0438, 0.2628, 0.3753], ["Mg", "18f", 0.0647, 0.5078, 0.6268], ["Al", "18f", 0.0171, 0.1324, 0.7014], ["Al", "18f", 0.0328, 0.2199, 0.2287], ["Al", "18f", 0.0364, 0.2655, 0.6041], ["Al", "18f", 0.0722, 0.221, 0.0961], ["Al", "18f", 0.0889, 0.8519, 0.5016]], "relaxed_in": "r²SCAN", "starting_structure": "a calculated one from the Materials Project", "slab": {"atoms": 106, "thickness_A": 19.6, "surface_cell": {"a": 10.25, "b": 10.25, "gamma": 103.6}}}, "values": {"mean_surface_energy_J_per_m2": 0.74, "work_function_eV": [3.71, 3.79], "mean_tensile_surface_stress_averaged_over_directions_N_per_m": 1.0, "outer_atoms_move_out_from_slab_middle_A": [{"Mg": -0.32}, {"Al": -0.09}]}, "ground_state": {"method": "r²SCAN", "program": "dft", "energy_above_hull_meV_per_atom": 1, "magnetic_order": "none"}, "notes_on_the_results": {"notes": ["The cut breaks 24.5 Mg–Al (2.81 to 3.23 Å), 14.7 Mg–Mg (3.08 to 3.53 Å) and 5.9 Al–Al (2.72 to 2.90 Å) bonds per nm², for the two new faces together.", "Another cut of this face gives 0.76 J/m², as the mean of its two sides."]}, "run_times": {"this_property": ["The learned potential PET-OMat, first guess at the structure, which DFT may not use (53 atoms): 11 s on 4 vCPUs (AMD EPYC).", "The learned potential PET-OMat, screening and relaxations of candidate slabs, 4 runs: from 72 s to 4.7 min (both of those: at most 112 atoms, 1 face) on 16 vCPUs, summing to 12 min.", "r²SCAN relaxation in a fixed cell, 6 runs (106 atoms, cell with vacuum): from 59 s (9 k-points, 4 steps) to 2.6 min (16 k-points, 4 steps) on 16 vCPUs (AMD EPYC), summing to 11 min.", "r²SCAN single point, 9 runs: from 34 s (53 atoms, 250 k-points) to 4.0 min (106 atoms, 36 k-points, cell with vacuum) on 16 vCPUs (AMD EPYC), summing to 21 min.", "Together these used 12 vCPU-hours.", "These runs were for 6 cuts of its faces together."]}}